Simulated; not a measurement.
{"formula": "CeHg2Co3F12", "space_group": "C2/m", "property": "effective masses", "method": {"name": "r²SCAN+U without spin–orbit coupling or phonons, as the bare bands' conductivity masses, averaged over each edge's carriers at 300 K", "program": "The DFT code and BoltzTraP2 26.3.1"}, "notes": ["A carrier's mass is the harmonic mean over directions.", "The distance to the next band is the least at one k-point, among the states within 0.1 eV of the edge.", "The masses are averaged over magnetic domains.", "A density-of-states mass is that of one band with both spins which would hold as many carriers.", "Spin–orbit coupling on its heavy atoms can change the masses markedly.", "The moments are held in their order, which a real crystal may have lost at 300 K. Another order, even of nearly the same energy, can halve or double a heavy mass.", "Values are capped at 50 mₑ. A heavier mass is only rough, and the interpolation's noise can make it far too light.", "These masses can depend strongly on the U, and with the same U two codes differed by a quarter in one of our tests. Real carriers in such a crystal may hop as small polarons, which are left out.", "Coordinates of k are in the reciprocal axes of the conventional cell.", "The remaining notes are on the crystal's structure and ground state.", "In our tests on five chlorides and bromides, the gap in r²SCAN with a U was up to 1.5 eV too narrow. We have tested no fluoride, whose gap may be several eV too narrow.", "r²SCAN+U can choose the wrong magnetic order, or give one to a crystal that really has none.", "With a U, an order of the d orbitals can distort a crystal far more than it really does."], "caution": "Some of these results are doubtful; see the notes after them.", "values": {"electron_mass_mₑ": "over 50", "electron_masses_by_direction_mₑ": {"at 21° from the normal to the ab plane": "over 50", "along [10−1]": "over 50", "along b": "over 50"}, "electron_density_of_states_mass_mₑ": 29, "effective_density_of_conduction_states_at_300_K_per_cm3": 4e+21, "conduction_bottom_at": "Γ", "distance_to_the_next_conduction_band_of_its_spin_eV": 0.13, "distance_to_the_conduction_bottom_of_the_other_spin_eV": 0.01, "hole_mass_mₑ": 7.0, "hole_masses_by_direction_mₑ": {"along b": 3.0, "along a": 10, "normal to the ab plane": "over 50"}, "hole_density_of_states_mass_mₑ": 6.3, "effective_density_of_valence_states_at_300_K_per_cm3": 4e+20, "valence_top_at": "zone-boundary point k = (0, 0, 0.5)", "distance_to_the_next_valence_band_of_its_spin_eV": 0.11, "distance_to_the_valence_top_of_the_other_spin_eV": 0.17}, "structure": {"cell": {"a": 13.444, "b": 7.726, "c": 8.018, "beta": 125.45}, "sites": [["Ce", "2a", 0, 0, 0], ["Hg", "4i", 0.3828, 0, 0.3624], ["Co", "2c", 0, 0, 0.5], ["Co", "4f", 0.25, 0.25, 0.5], ["F", "4i", 0.063, 0, 0.806], ["F", "4i", 0.3027, 0, 0.5571], ["F", "8j", 0.1159, 0.1898, 0.5321], ["F", "8j", 0.1489, 0.1821, 0.1929]], "relaxed_in": "r²SCAN+U (U = 1 eV on Ce and 2.3 eV on Co)", "starting_structure": "a calculated one from the Alexandria database"}, "ground_state": {"method": "r²SCAN+U", "program": "dft", "energy_above_hull_meV_per_atom": 159, "magnetic_order": "ferrimagnetic", "kind_of_order_is_decided_in_this_method": false}, "notes_on_the_results": {"notes": ["Electrons, whose edge lies at Γ: 3300 mₑ at 21° from the normal to the ab plane, 8400 along [10−1] and 11000 along b, with a harmonic mean of 5800. Their density-of-states mass, that of one band with both spins which would hold as many carriers as all their valleys do, is 29.3 mₑ. At the edge's own wavevector, the next band of its spin lies 0.16 eV higher. Among the states within 0.1 eV of the edge, that vertical distance falls to about 0.13 eV. The other spin's edge lies about 0.01 eV higher.", "Holes, whose edge lies at the zone-boundary point k = (0, 0, 0.5): 3.02 mₑ along b, 10.0 along a and 2100 normal to the ab plane, with a harmonic mean of 6.96. Their density-of-states mass, that of one band with both spins which would hold as many carriers as all their valleys do, is 6.29 mₑ. At the edge's own wavevector, the next band of its spin lies 0.15 eV lower. Among the states within 0.1 eV of the edge, that vertical distance falls to about 0.11 eV. The other spin's edge lies about 0.17 eV lower.", "The gap of these bands, 0.46 eV, is well under HSE06's, 1.39, but HSE06 can overstate the gaps of such compounds, so either may be the nearer.", "The real crystal may be a metal, without these band edges.", "The conduction band may be cerium's 4f, which r²SCAN misplaces.", "The remaining notes are on the crystal's structure and ground state.", "The crystal's relaxation moved far from the starting structure.", "The crystal's relaxation began in space group R-3m with 18 atoms in the primitive cell, and didn't keep that symmetry.", "The magnetic order is undecided, since the lowest states are too close to rank with confidence."], "on_the_method": {"known_error": "We have no test on magnets or on bands as narrow as its electrons' and holes', whose masses depend strongly on the functional and the U, and whose real carriers often hop as small polarons."}}, "run_times": {"this_property": ["r²SCAN+U single point with band energies, 5 runs (18 atoms, 128 k-points, spin-polarised): from 2.6 min (bands at 106 k-points) to 4.5 min (bands at 297 k-points) on 16 vCPUs (Intel Xeon), summing to 18 min.", "BoltzTraP2, band interpolation and Boltzmann transport (18 atoms, 16 bands, 399 irreducible k-points): 12 s on 4 vCPUs (Intel Xeon).", "Together these used 4.9 vCPU-hours."]}}